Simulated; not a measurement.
{"formula": "ErBi2O4Cl", "space_group": "P4/mmm", "property": "phonon spectrum", "method": {"name": "harmonic phonons by finite displacements in r²SCAN", "program": "Our DFT code for the forces and phonopy 4.13 for the interpolation, with our own scripts for the force constants and sums", "known_error": "In our tests of r²SCAN on insulators without moments, the highest optical frequency at Γ, without any longitudinal shift, was typically 1.3% from the measured one (91 crystals) and the entropy at 298 K 1.2% (62), with nine in ten within about 6 and 4%, but one soft polar mode was 30% too low."}, "notes": ["The force constants are from frozen waves at 7 distinct wavevectors, on a superlattice that is at least 10 Å across.", "The LO–TO splitting is from Born charges and ε∞ found by perturbation theory in our DFT code with r²SCAN.", "The sums over the modes are given whether or not the crystal survives to each temperature, and leave out anharmonicity and thermal expansion.", "The sums also lack the part of the 4f electrons that are held in the core.", "An instability between the calculated wavevectors could be missed, as could a weak one to a uniform strain.", "The Debye temperature is that of a Debye spectrum with the same mean frequency, and can lie far from the usual one, which rests on the sound waves.", "The dispersion's lines are in the reciprocal axes of the conventional cell, and run from Γ up to the wave that doubles the primitive cell. A point with * is interpolated, which is least sure for the lowest branches, and can make a real mode imaginary. At ζ = 0 the longitudinal modes have their shift for that direction.", "The vibrations are calculated without spin–orbit coupling, which can shift them with such heavy atoms.", "Our tests of these vibrations against measurement had no crystal with a partly filled 4f shell in the core.", "The remaining notes are on the crystal's structure and ground state.", "Er is calculated as trivalent, with its 4f electrons held in the core, so their moment and levels are left out. Its PAW file is pslibrary's, regenerated with an added f projector that was set by agreement with VASP.", "The gap in r²SCAN is typically 20 to 30% too narrow, by our tests.", "With spin–orbit coupling a gap in r²SCAN is usually too narrow, so it needn't be nearer the real one than the gap without.", "The ground state's values with spin–orbit coupling are our DFT code's without it, plus the changes that VASP finds in r²SCAN, since our DFT code can't add it with our PAW files that hold 4f electrons in the core."], "caution": "The crystal's structure or ground state is in some doubt; see the notes after the results.", "structure": {"cell": {"a": 3.84, "c": 8.956}, "sites": [["Er", "1a", 0, 0, 0], ["Bi", "2h", 0.5, 0.5, 0.2761], ["O", "4i", 0, 0.5, 0.1513], ["Cl", "1b", 0, 0, 0.5]], "relaxed_in": "r²SCAN", "starting_structure": "a measured one from the Crystallography Open Database"}, "values": {"has_imaginary_modes": false, "highest_frequency_cm-1": 600, "optical_frequencies_at_gamma_cm-1": [58, 58, 97, 97, 107, 108, 108, 128, 198, 277, 277, 284, 284, 316, 432, 447, 478, 478, 478, 478, 559], "frequencies_at_zone_boundary_cm-1": {"Z": [22, 22, 43, 55, 55, 97, 97, 107, 107, 110, 171, 196, 277, 277, 285, 285, 316, 446, 478, 478, 478, 478, 536, 558], "X": [70, 72, 75, 94, 101, 102, 107, 112, 132, 149, 167, 169, 255, 377, 384, 397, 406, 411, 417, 440, 463, 501, 510, 534], "R": [71, 71, 81, 90, 102, 102, 106, 112, 131, 141, 168, 171, 256, 378, 385, 398, 407, 411, 417, 439, 462, 505, 509, 530], "M": [99, 99, 110, 115, 117, 131, 132, 132, 137, 137, 178, 181, 181, 226, 268, 269, 295, 295, 404, 404, 478, 552, 568, 600], "A": [100, 100, 112, 116, 122, 123, 129, 129, 139, 139, 178, 181, 181, 226, 268, 269, 296, 296, 404, 404, 481, 551, 578, 592]}, "dispersion_cm-1": {"(ζ, 0, 0)": {"ζ = 0": [0, 0, 0, 58, 58, 97, 107, 108, 108, 123, 128, 198, 277, 284, 284, 316, 424, 432, 447, 478, 478, 478, 558, 559], "ζ = 1/8*": [18, 32, 49, 62, 72, 98, 106, 107, 111, 126, 133, 187, 288, 293, 295, 321, 426, 426, 441, 475, 476, 483, 550, 559], "ζ = 1/4*": [42, 57, 68, 84, 95, 101, 105, 106, 117, 134, 149, 172, 281, 317, 326, 347, 414, 428, 436, 464, 468, 493, 537, 551], "ζ = 3/8*": [64, 70, 70, 94, 102, 103, 107, 109, 128, 143, 163, 166, 263, 355, 367, 371, 405, 421, 442, 451, 452, 499, 520, 539], "ζ = 1/2": [70, 72, 75, 94, 101, 102, 107, 112, 132, 149, 167, 169, 255, 377, 384, 397, 406, 411, 417, 440, 463, 501, 510, 534]}, "(ζ, ζ, 0)": {"ζ = 0": [0, 0, 0, 58, 58, 97, 107, 108, 108, 123, 128, 198, 277, 284, 284, 316, 424, 432, 447, 478, 478, 478, 558, 559], "ζ = 1/8*": [27, 34, 72, 74, 76, 104, 104, 106, 121, 129, 134, 182, 266, 270, 312, 335, 423, 433, 438, 463, 470, 496, 546, 564], "ζ = 1/4*": [62, 65, 91, 99, 100, 108, 111, 115, 132, 150, 154, 164, 238, 261, 288, 345, 390, 410, 444, 446, 451, 533, 535, 576], "ζ = 3/8*": [90, 93, 99, 104, 113, 123, 124, 126, 132, 149, 173, 175, 218, 242, 263, 313, 316, 330, 418, 424, 469, 545, 562, 592], "ζ = 1/2": [99, 99, 110, 115, 117, 131, 132, 132, 137, 137, 178, 181, 181, 226, 268, 269, 295, 295, 404, 404, 478, 552, 568, 600]}, "(0, 0, ζ)": {"ζ = 0": [0, 0, 0, 58, 58, 97, 97, 108, 108, 128, 162, 198, 277, 277, 284, 284, 316, 447, 478, 478, 478, 478, 536, 559], "ζ = 1/8*": [8, 8, 15, 58, 58, 97, 97, 108, 108, 125, 164, 198, 277, 277, 284, 284, 316, 447, 478, 478, 478, 478, 536, 559], "ζ = 1/4*": [15, 15, 29, 57, 57, 97, 97, 107, 107, 119, 167, 197, 277, 277, 284, 284, 316, 447, 478, 478, 478, 478, 536, 559], "ζ = 3/8*": [20, 20, 39, 56, 56, 97, 97, 107, 107, 113, 170, 197, 277, 277, 285, 285, 316, 446, 478, 478, 478, 478, 536, 558], "ζ = 1/2": [22, 22, 43, 55, 55, 97, 97, 107, 107, 110, 171, 196, 277, 277, 285, 285, 316, 446, 478, 478, 478, 478, 536, 558]}}, "density_of_states": {"bin_width_cm-1": 40, "percent_of_modes": [1, 8, 23, 12, 6, 1, 6, 6, 5, 3, 9, 9, 2, 8, 3]}, "mean_frequency_cm-1": 261, "mean_frequency_by_element_cm-1": {"Er": 127, "Bi": 117, "O": 403, "Cl": 119}, "debye_temperature_of_the_mean_frequency_K": 501, "widest_gap_cm-1": 0, "zero_point_energy_meV_per_atom": 48.6, "vibrational_free_energy_meV_per_atom": {"50 K": 48, "100 K": 45, "200 K": 30, "298 K": 6, "600 K": -107, "1000 K": -313}, "vibrational_entropy_J_per_K_mol_atoms": {"50 K": 3.0, "100 K": 9.1, "200 K": 19.4, "298 K": 27.3, "600 K": 43.2, "1000 K": 55.6}, "isochoric_heat_capacity_J_per_K_mol_atoms": {"50 K": 5.9, "100 K": 11.7, "200 K": 18.2, "298 K": 21.2, "600 K": 23.9, "1000 K": 24.5}, "isochoric_specific_heat_at_298_K_J_per_g_K": 0.247, "mean_on_site_force_constant_N_per_m": {"Er": 190, "Bi": 228, "O": 165, "Cl": 32}, "rms_displacement_along_one_axis_at_298_K_Å": {"Er": 0.075, "Bi": 0.074, "O": 0.083, "Cl": 0.129}, "rms_displacement_along_one_axis_at_0_K_Å": {"Er": 0.031, "Bi": 0.029, "O": 0.055, "Cl": 0.065}, "rms_displacement_by_axis_at_298_K_Å": {"Er": {"c": 0.086, "perpendicular to c": 0.069}, "Bi": {"c": 0.076, "perpendicular to c": 0.073}, "O": {"c": 0.093, "perpendicular to c": 0.078}, "Cl": {"c": 0.136, "perpendicular to c": 0.125}}}, "ground_state": {"method": "r²SCAN", "program": "our DFT code", "energy_above_hull_meV_per_atom": 0, "magnetic_order_without_4f_moments": "none"}, "notes_on_the_results": {"notes": ["The optical frequencies at Γ are without the shift of the longitudinal modes, which takes none above the highest.", "The zone's boundary is listed only where a wave doubles the cell. The softest mode there has 67% of its kinetic energy on Bi and 25% on Er, and moves the atoms mostly perpendicular to c.", "The spectrum has no gap wider than 6 cm⁻¹.", "The remaining notes are on the crystal's structure and ground state.", "The ground state's band edges weren't searched for again with spin–orbit coupling, so its gap with that may be too wide."]}, "run_times": {"this_property": ["Our DFT code, r²SCAN single point, 9 runs (8 atoms, 256 k-points): 12 to 55 s each on 4 vCPUs (AMD EPYC), summing to 6.1 min.", "Our DFT code, r²SCAN single point, 24 runs: from 16 s (16 atoms, 128 k-points) to 51 s (32 atoms, 64 k-points) on 16 vCPUs (AMD EPYC), summing to 11 min.", "Our DFT code, r²SCAN DFPT permittivity and Born charges with their ground state (8 atoms, 100 k-points, 400-point k-mesh for the field's response in a reduced basis, 1,176-point k-mesh for the sum of the electric susceptibility): 2.2 min on 4 vCPUs (AMD EPYC).", "phonopy, phonon spectrum and thermal properties from given force constants (8 atoms): 2 s on 4 vCPUs (AMD EPYC).", "phonopy, phonon density of states from given force constants (8 atoms): 2 s on 4 vCPUs (AMD EPYC).", "phonopy, phonon dispersion from given force constants (8 atoms): 1 s on 4 vCPUs (AMD EPYC).", "Together these used 3.4 vCPU-hours."]}}